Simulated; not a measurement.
{"formula": "Ba2MnSi2O7", "space_group": "P-42_1m", "property": "refractive index and optical absorption", "method": {"name": "r²SCAN+U by independent particles, moved to HSE06's gap, without excitons, local fields, phonons or spin–orbit coupling", "program": "dft", "known_error": "We have no test on magnets, and in our tests on 54 other crystals with direct gaps over 1.2 eV, it missed the refractive index measured below the gap by 3% on average."}, "notes": ["In a magnet one shift for all transitions is crude, and those within an ion's own shell, which colour many such crystals, are missing.", "The onsets share the error of HSE06's gap. We have no test on such salts of divalent manganese, and in our tests on ten ionic halides without moments, to which it gave 4 to 6 eV, HSE06 was 1.1 to 2.6 eV narrower than the measured band gap.", "The remaining notes are on the crystal's structure and ground state.", "In our tests on oxides of divalent Mn or Ni, the gap in r²SCAN with a U was mostly too narrow, by up to 1.8 eV.", "r²SCAN+U can choose the wrong magnetic order, or give one to a crystal that really has none."], "structure": {"cell": {"a": 8.354, "c": 5.385}, "sites": [["Ba", "4e", 0.1655, 0.6655, 0.4902], ["Mn", "2a", 0, 0, 0], ["Si", "4e", 0.3652, 0.8652, 0.047], ["O", "2c", 0, 0.5, 0.86], ["O", "4e", 0.3603, 0.8603, 0.7492], ["O", "8f", 0.0768, 0.2006, 0.8158]], "relaxed_in": "r²SCAN+U (U = 1.7 eV on Mn)", "starting_structure": "a calculated one from the Open Quantum Materials Database"}, "values": {"refractive_index_at_long_wavelengths": 1.69, "electronic_permittivity": 2.87, "refractive_index_at_589_nm": 1.71, "birefringence_at_long_wavelengths": 0.001, "birefringence_at_589_nm": 0.001, "abbe_number": 56, "onset_of_direct_absorption_at_1_per_μm_eV": 5.86, "onset_above_band_gap_eV": 1.45, "onset_of_direct_absorption_at_10_per_μm_eV": 6.97, "direct_absorption_at_589_nm_per_μm": 0, "efficiency_of_an_ideal_solar_cell_0.5_μm_thick_by_direct_absorption_percent": 0.0}, "ground_state": {"method": "r²SCAN+U", "program": "dft", "energy_above_hull_meV_per_atom": 0, "magnetic_order": "antiferromagnetic"}, "notes_on_the_results": {"notes": ["Every transition is moved up by 0.95 eV, which makes the least direct gap 4.45 eV, as in HSE06. The band gap in HSE06 is 4.40 eV, and without phonons nothing is absorbed between the two.", "The transition across r²SCAN+U's least direct gap, at Γ, is weak: its Kane energy 2|p|²/m is 0.04 eV, as a mean over polarisations (0.00 across c and 0.13 along c). The first transition at that point whose mean Kane energy is 1 eV or more lies 1.91 eV higher.", "Direct absorption that is under 1 per μm, but can still matter in a thick piece, begins at the least direct gap of 4.45 eV.", "Some polarisation reaches 1 per μm at 5.84 eV, and at 6.04 eV all of them do, a spread of 0.20 eV. By axis, it is first reached at 5.84 eV across c and 6.04 eV along c.", "Up to 11 eV, the mean ε₂, smoothed, has a peak of 3.3 at 9.5 eV."]}, "run_times": {"this_property": ["HSE06 single point (24 atoms, 16 k-points, spin-polarised): 40 s on 16 vCPUs (AMD EPYC).", "r²SCAN+U single point with independent-particle optics, 2 runs (24 atoms, 175 k-points, spin-polarised): 86 s (1 k-point for the optics, 70 empty bands) and 20 min (108 empty bands) on 16 vCPUs (AMD EPYC).", "Together these used 5.9 vCPU-hours."]}}